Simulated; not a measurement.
{"formula": "Ca2Ni3Ge2", "space_group": "C2/m", "property": "relaxed structure and formation energy", "method": {"name": "r²SCAN", "program": "dft", "known_error": "On alloys and other crystals with few anions or none in our tests, it missed measured formation enthalpies by 0.05 eV per atom and volumes by 1.5% on average. Its competing phases and elements may have used any of our builds. Put on one zero, their energies agreed within 0.13 meV per atom in nine of ten, but about one magnetic run in fifty ended in another state."}, "notes": ["A learned potential took the relaxation's first steps, and DFT finished it. No distortion of lower symmetry was looked for, except any that an order of spins or orbitals brings, so the crystal may be unstable against one.", "The hull is built from a list of measured and predicted phases of these elements, in the same method. Most of those were relaxed by a learned potential and then loosely by DFT, which in a few left the potential's cell as it was.", "In our tests the cohesive energies of 22 transition metals missed by 0.4 eV per atom on average, and a compound carries its elements' errors in proportion.", "The states at the Fermi level are averaged over about 0.1 eV.", "A label such as Ni1 counts that element's sites, in the structure's order.", "The formation energy is relative to fcc Ca, ferromagnetic fcc Ni and diamond Ge."], "structure": {"cell": {"a": 10.695, "b": 3.817, "c": 6.777, "beta": 116.82}, "sites": [["Ca", "4i", 0.3714, 0, 0.2448], ["Ni", "2a", 0, 0, 0], ["Ni", "4i", 0.1583, 0, 0.4217], ["Ge", "4i", 0.3576, 0, 0.7803]], "relaxed_in": "r²SCAN", "before_relaxation": {"source": "a calculated one from the Alexandria database", "space_group": "C2/m", "cell": {"a": 10.727, "b": 3.845, "c": 6.857, "beta": 116.79}, "sites": [["Ca", "4i", 0.3713, 0, 0.2436], ["Ni", "2a", 0, 0, 0], ["Ni", "4i", 0.1557, 0, 0.4226], ["Ge", "4i", 0.3567, 0, 0.781]]}}, "values": {"formation_energy_eV_per_atom": -0.442, "energy_above_hull_meV_per_atom": 70, "cohesive_energy_eV_per_atom": 4.14, "band_gap_eV": 0.0, "states_at_fermi_level_per_eV_per_atom": 0.45, "unenhanced_sommerfeld_coefficient_mJ_per_K2_per_mol_of_atoms": 1.05, "density_g_per_cm3": 5.4, "volume_Å3_per_atom": 17.64, "magnetic_order": "none", "dimensions_of_bonding": 3, "is_polar": false, "nearest_neighbours_Å": {"Ni–Ge": 2.31, "Ca–Ge": 2.98}, "neighbours": {"Ca": "4 Ge (1 at 2.98, 2 at 3.05 and 1 at 3.08 Å), 8 Ni at 3.02 to 3.55 Å and 5 Ca (1 at 3.31, 2 at 3.69 and 2 at 3.82 Å) [1 more Ge at 3.70 Å]", "Ni1": "4 Ge at 2.48 Å, 2 Ni at 2.58 Å and 6 Ca (4 at 3.22 and 2 at 3.55 Å)", "Ni2": "3 Ge (2 at 2.31 and 1 at 2.40 Å), 3 Ni (1 at 2.58 and 2 at 2.60 Å) and 5 Ca (1 at 3.02, 2 at 3.08 and 2 at 3.34 Å)", "Ge": "5 Ni (2 at 2.31, 1 at 2.40 and 2 at 2.48 Å) and 4 Ca (1 at 2.98, 2 at 3.05 and 1 at 3.08 Å) [1 more Ca at 3.70 Å]"}, "shortest_distances_of_other_pairs_Å": {"Ge–Ge": 3.16}, "lowest_mixture_of_other_formulas": [{"formula": "CaNi2Ge", "space_group": "P6_3/mmc", "share_of_atoms": 0.571, "formation_energy_eV_per_atom": -0.449, "structure_is_by_analogy": true}, {"formula": "CaNiGe", "space_group": "P2_1/c", "share_of_atoms": 0.429, "formation_energy_eV_per_atom": -0.585, "structure_is_from": "Alexandria"}], "energy_above_that_mixture_meV_per_atom": 65}, "notes_on_the_results": {"notes": ["The crystal lies 70 meV per atom above another structure of this formula, one from the Materials Project in space group Pmma. That structure has a formation energy of −0.512 eV per atom and 17.8 Å³ per atom, and is listed with 14 atoms in its primitive cell. On its own mesh of k-points, that structure's gap is zero in r²SCAN. The Materials Project or the COD lists a sample in that space group.", "No lower state came from starting with parallel or opposed spins."]}, "run_times": {"relaxation_and_ground_state": ["The learned potential PET-OMat, first guess at the structure, which DFT may not use (7 atoms): 9 s on 4 vCPUs (AMD EPYC).", "r²SCAN single point, 8 runs (7 atoms): from 9 s (72 k-points, spin-polarised) to 25 s (288 k-points, spin-polarised, light settings) on 4 vCPUs (AMD EPYC), summing to 2.0 min.", "r²SCAN single point, 4 runs: from 8 s to 12 s (both of those: 14 atoms, 144 k-points, spin-polarised, light settings) on 16 vCPUs, summing to 41 s.", "r²SCAN relaxation, 2 runs (7 atoms, 5 steps): 10 s (300 k-points) and 48 s (800 k-points) on 16 vCPUs.", "r²SCAN single point with band energies (7 atoms, 400 k-points, bands at 482 k-points): 10 s on 16 vCPUs (AMD EPYC).", "Together these used 38 vCPU-minutes."]}}